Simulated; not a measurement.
{"formula": "K2SiCl6", "space_group": "Fm-3m", "property": "electric field gradients and quadrupole couplings", "method": {"name": "r²SCAN+rVV10", "program": "dft", "known_error": "In our tests on 74 crystals, 83 quadrupole couplings of various elements lay typically 10% from the measured ones, and within 25% four times in five, though small ones can be far off."}, "notes": ["The gradients are for atoms at rest. Vzz is the tensor's principal value of largest size. A coupling is the size of eQVzz/h, for the isotope's tabulated quadrupole moment Q (Stone, IAEA, INDC(NDS)-0833, 2021).", "The remaining notes are on the crystal's structure and ground state.", "The gap of a halide in r²SCAN+rVV10 is typically 25 to 35% too narrow, by our tests."], "values": {"sites": {"K": {"Vzz_1e21_V_per_m2": 0.0}, "Si": {"Vzz_1e21_V_per_m2": 0.0}, "Cl": {"Vzz_1e21_V_per_m2": 18.0, "asymmetry": 0.0, "Vzz_axis": "along ⟨100⟩ (towards a neighbouring Si)", "isotope": "35Cl", "quadrupole_coupling_size_MHz": 35.6, "highest_NQR_line_MHz": 17.8}}}, "structure": {"cell": {"a": 9.534}, "sites": [["K", "8c", 0.25, 0.25, 0.25], ["Si", "4a", 0, 0, 0], ["Cl", "24e", 0.2328, 0, 0]], "relaxed_in": "r²SCAN+rVV10", "starting_structure": "a calculated one from the Alexandria database"}, "ground_state": {"method": "r²SCAN+rVV10", "program": "dft", "energy_above_hull_meV_per_atom": 24, "magnetic_order": "none"}, "notes_on_the_results": {"notes": ["Among the atoms of Cl, Vzz lies along 3 different directions.", "By Löwdin's projections, Cl's p orbital along the axis of Vzz holds 1.59 electrons, and the two across it 1.94 each on average. These counts move charge from anions to cations, so they compare only between sites with like neighbours, and to about 0.03 electron. In our tests such counts followed large changes of a gradient, but not always those of about 10%."]}, "run_times": {"this_property": ["r²SCAN+rVV10 single point with electric field gradients (9 atoms, 6×6×6 k-mesh): 13 s on 4 vCPUs (Intel Xeon).", "r²SCAN+rVV10 single point (9 atoms, 6×6×6 k-mesh): 14 s on 4 vCPUs (Intel Xeon).", "Together these used 1.8 vCPU-minutes."]}}